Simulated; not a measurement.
{"material": "amorphous SiO₂/largely crystalline HfO₂ with an oxide layer of 75% W and 25% Mo", "family": "dipole layers between amorphous silica and largely crystalline hafnia", "design": {"dopant": "W", "codopant": "Mo", "share": 25}, "added_cations_1e14_per_cm2": {"Mo": 1.81, "W": 5.44}, "method": "Learned potentials made this structure. NEP89 quenched the two films, and PET-MAD relaxed them, and then, with every mass set to 25 u, melted the middle of the stack at 5000 K, held it at 3200 K for 4.5 ps, cooled it to 1400 K in 9 ps and then to 100 K, and relaxed it. r²SCAN at 500 eV (PAW, Γ point, dipole correction) then relaxed it for up to 12 steps, towards 0.12 eV/Å. Atoms tagged 0 stayed where the potentials put them, and those tagged 2 moved as one body. The undoped stacks' and crystalline oxides' values were calculated beforehand in the DFT code, with the same PAW files. A threshold shift is the vacuum step of a blank, which is the same stack with a layer of HfO₂, less this stack's.", "check_against_measurements": "This method missed its check: for six elements, differences between mean shifts were 0.32 V off, where 0.25 was allowed and predicting no change gives 0.44. That supports a large change's direction, and not its size. The other quantities are unchecked. No measured shift was compared for Mo. No measured shift was compared for W.", "limits": "There is no silicon channel, gate metal or fixed charge, and the layer was put at the interface by hand. The potentials have no explicit long-range electrostatics. PET-MAD's energies favour large dipoles more than r²SCAN's do, so it probably exaggerates differences between layers. The slab's free faces can set its gap. The melt's height is fixed by an assumed volume for each oxide, which the added thickness mostly repeats.", "note": "This is one small glass. Its step scatters from glass to glass by 0.6 to 1.2 V, depending on the layer, so only the mean of many is a prediction. A state's shares are as the DFT code divides it among the atoms, and another division would give other shares.", "zero_of_the_shifts": "The blank only adds HfO₂ to HfO₂, which should shift nothing, yet its vacuum step lies 0.26 ± 0.05 V from that of the stack with no layer, for an unknown cause. So the zero of these shifts is unsure by about that much, and those from the blank were mostly more negative than the measured ones. This layer's mean shift is negative from the blank and positive from the stack with no layer, so the calculation doesn't show which way it moves a threshold.", "threshold_shift_of_all_cells_V": {"mean": -0.197, "standard_error": 0.074, "cells": 125, "mean_from_the_stack_with_no_layer": 0.069}, "r2SCAN": {"vacuum_step_hafnia_less_silica_eV": -0.5, "slab_gap_eV": 2.317, "highest_filled_state_shares": {"O": 0.95, "Si": 0.0, "Hf": 0.05, "Mo": 0.0, "W": 0.0}, "lowest_empty_state_shares": {"O": 0.37, "Si": 0.02, "Hf": 0.03, "Mo": 0.58, "W": 0.01}, "threshold_shift_V": -0.993, "largest_force_left_eV_per_angstrom": 0.1, "dopants": {"Mo": {"effective_coordination_number": 4.33, "oxygen_bond_angstrom": 1.822, "share_of_its_oxygens_on_Si": 0.3, "share_of_its_oxygens_on_Hf": 0.6}, "W": {"effective_coordination_number": 4.1, "oxygen_bond_angstrom": 1.816, "share_of_its_oxygens_on_Si": 0.12, "share_of_its_oxygens_on_Hf": 0.6}}, "Si_O_Si_bridges": 44, "oxygens_on_one_Si": 8, "O_O_bonds": 0}, "HSE06_on_that_structure": {"vacuum_step_hafnia_less_silica_eV": -0.552, "slab_gap_eV": 3.371}, "structure_from_the_learned_potentials": {"cell_angstrom": [10.5, 10.5, 31.0], "elements": "O Si Si O O Si Si O O Si O O Si O O O O O Si O O O O O O O O O Si O O Si O O O Si Si O O O Si O O O Si O O Si O O Si Si Si O Si O O O O Si O O Si Si Si O Si Si O O O O Hf Hf O Hf Hf O O O Hf Hf O O O O O O O O O O Hf O O O Hf Hf Hf O O O O O O Hf O Hf O O O O O O O O O Hf Hf Hf O O O Hf O O O Hf O O Hf Hf Hf O O Hf O O Hf O O Hf O Hf O O O O O O Mo W O O O O W O O O O O O O O O W O Mo W O O W W O O", "tags": "10001011111010010011000010101010111011110000100001011100011010100010011012111211221212221212222112122111222112121122222121111112121121222211112211111111111111111111111111111111", "positions_angstrom": [[10.304, 0.008, 10.245], [2.773, 7.508, 6.236], [5.548, 6.995, 7.041], [3.584, 1.217, 7.982], [2.558, 2.101, 10.249], [3.217, 6.475, 8.747], [10.36, 4.942, 10.728], [10.396, 5.31, 14.835], [3.868, 10.371, 10.368], [4.32, 10.047, 11.925], [8.25, 2.536, 9.335], [2.497, 7.604, 7.836], [10.087, 0.268, 16.899], [8.548, 8.969, 6.079], [0.393, 4.509, 6.815], [10.189, 8.768, 12.262], [6.854, 7.806, 7.553], [10.115, 5.268, 9.178], [3.796, 1.268, 9.574], [4.423, 8.426, 11.99], [9.142, 8.653, 8.649], [6.147, 5.694, 6.279], [2.276, 0.732, 5.849], [8.913, 0.657, 7.616], [1.332, 4.312, 10.942], [10.33, 0.14, 5.471], [0.637, 0.623, 12.827], [8.212, 4.478, 7.522], [10.065, 10.33, 11.885], [4.796, 1.503, 5.699], [9.213, 3.975, 11.296], [2.027, 4.667, 6.769], [3.152, 6.745, 10.316], [8.536, 0.13, 12.282], [5.148, 2.117, 9.917], [0.05, 9.358, 9.069], [5.355, 3.72, 9.703], [3.058, 3.329, 12.618], [5.82, 0.1, 12.122], [1.939, 7.546, 12.355], [6.69, 4.342, 6.98], [7.545, 0.778, 5.355], [4.416, 7.71, 6.084], [2.776, 3.269, 6.359], [7.209, 0.631, 11.531], [5.593, 3.934, 8.122], [2.401, 5.958, 5.801], [9.656, 5.201, 7.631], [9.346, 6.672, 7.02], [7.265, 2.232, 11.758], [8.824, 0.057, 6.084], [2.701, 3.509, 10.995], [0.574, 7.698, 11.489], [0.836, 8.211, 9.956], [1.202, 10.078, 6.176], [2.55, 5.073, 8.257], [4.798, 6.534, 8.401], [10.286, 6.309, 11.535], [3.994, 4.303, 10.38], [6.364, 1.635, 6.112], [6.653, 4.33, 10.454], [6.475, 1.238, 7.694], [7.883, 3.292, 10.736], [3.366, 1.736, 6.466], [7.773, 1.135, 8.678], [0.888, 9.844, 7.767], [3.41, 7.21, 11.826], [8.456, 7.984, 7.344], [6.737, 3.186, 5.867], [7.739, 4.369, 14.631], [7.354, 0.212, 9.944], [1.851, 8.677, 5.583], [2.589, 0.49, 20.249], [4.567, 2.148, 25.219], [6.475, 4.758, 17.022], [8.052, 3.816, 21.421], [7.556, 6.132, 18.365], [2.816, 0.999, 25.643], [9.697, 7.358, 21.787], [2.32, 5.549, 17.609], [2.813, 10.065, 24.116], [6.319, 10.064, 24.114], [7.477, 1.679, 14.716], [4.566, 3.401, 23.637], [5.528, 9.111, 19.611], [6.318, 8.691, 25.584], [9.816, 8.69, 25.595], [8.077, 8.653, 23.632], [6.723, 7.598, 17.069], [2.814, 6.252, 25.644], [3.935, 4.47, 19.506], [4.566, 0.676, 23.828], [9.814, 4.81, 24.12], [8.066, 5.929, 23.824], [6.317, 0.999, 25.642], [2.67, 9.637, 21.915], [4.783, 5.739, 20.939], [4.566, 7.398, 25.216], [0.851, 8.318, 21.44], [1.058, 8.652, 23.632], [8.068, 3.403, 23.635], [8.156, 7.51, 19.58], [3.545, 7.23, 21.164], [6.144, 7.334, 21.622], [1.065, 0.68, 23.827], [2.813, 4.812, 24.122], [4.565, 5.926, 23.829], [1.146, 3.676, 21.518], [6.318, 4.726, 21.897], [6.318, 3.44, 25.59], [1.058, 3.953, 19.504], [8.068, 0.679, 23.824], [9.312, 2.535, 20.329], [6.487, 9.87, 21.974], [1.065, 3.401, 23.64], [2.812, 8.692, 25.584], [6.316, 6.251, 25.643], [8.068, 2.146, 25.218], [6.316, 4.812, 24.119], [9.68, 3.413, 18.401], [4.567, 8.651, 23.632], [5.6, 6.536, 19.107], [1.283, 7.373, 19.724], [9.892, 0.627, 20.3], [0.944, 7.216, 16.534], [0.912, 9.828, 19.931], [9.865, 4.536, 21.995], [8.068, 7.398, 25.215], [5.117, 3.932, 14.655], [9.812, 3.438, 25.594], [7.982, 8.296, 21.4], [1.734, 8.342, 18.11], [1.063, 7.399, 25.216], [2.798, 4.65, 21.943], [9.813, 6.247, 25.644], [9.816, 10.06, 24.118], [9.816, 0.995, 25.645], [1.064, 5.927, 23.828], [4.652, 8.808, 21.575], [4.518, 0.453, 20.967], [3.727, 7.753, 17.438], [4.007, 1.144, 17.359], [2.816, 3.441, 25.595], [1.065, 2.145, 25.222], [6.86, 2.094, 21.266], [8.07, 4.516, 19.503], [5.467, 9.938, 17.066], [9.499, 5.453, 17.522], [5.703, 1.796, 16.3], [0.253, 9.44, 17.435], [6.308, 0.698, 20.376], [6.96, 3.487, 15.853], [2.871, 2.005, 18.953], [1.16, 1.667, 21.119], [3.052, 10.032, 18.464], [10.101, 1.305, 18.208], [6.911, 0.325, 15.731], [7.962, 10.375, 19.98], [6.517, 9.628, 14.597], [0.807, 3.648, 17.077], [5.685, 1.338, 18.876], [3.599, 3.183, 16.987], [2.501, 4.98, 15.006], [0.332, 0.755, 15.531], [8.329, 2.937, 16.969], [3.265, 0.111, 13.016], [3.699, 4.554, 13.852], [1.67, 9.064, 14.633], [1.788, 0.187, 14.348], [5.333, 8.248, 17.99], [4.04, 6.0, 12.774], [8.489, 10.425, 16.608], [0.527, 5.472, 16.402], [2.687, 3.965, 18.334], [2.968, 0.771, 15.641], [9.782, 9.903, 21.908]]}, "structure_after_r2SCAN": {"cell_angstrom": [10.5, 10.5, 31.0], "elements": "O Si Si O O Si Si O O Si O O Si O O O O O Si O O O O O O O O O Si O O Si O O O Si Si O O O Si O O O Si O O Si O O Si Si Si O Si O O O O Si O O Si Si Si O Si Si O O O O Hf Hf O Hf Hf O O O Hf Hf O O O O O O O O O O Hf O O O Hf Hf Hf O O O O O O Hf O Hf O O O O O O O O O Hf Hf Hf O O O Hf O O O Hf O O Hf Hf Hf O O Hf O O Hf O O Hf O Hf O O O O O O Mo W O O O O W O O O O O O O O O W O Mo W O O W W O O", "tags": "10001011111010010011000010101010111011110000100001011100011010100010011012111211221212221212222112122111222112121122222121111112121121222211112211111111111111111111111111111111", "positions_angstrom": [[10.297, 0.031, 10.195], [2.773, 7.508, 6.236], [5.548, 6.995, 7.041], [3.584, 1.217, 7.982], [2.536, 2.108, 10.209], [3.217, 6.475, 8.747], [10.348, 4.964, 10.735], [10.592, 5.249, 14.525], [3.888, 10.356, 10.298], [4.334, 10.059, 11.855], [8.245, 2.537, 9.332], [2.497, 7.604, 7.836], [10.181, 0.221, 16.68], [8.548, 8.969, 6.079], [0.393, 4.509, 6.815], [10.271, 8.825, 12.262], [6.854, 7.806, 7.553], [10.115, 5.268, 9.178], [3.792, 1.278, 9.565], [4.405, 8.446, 11.975], [9.142, 8.653, 8.649], [6.147, 5.694, 6.279], [2.276, 0.732, 5.849], [8.913, 0.657, 7.616], [1.332, 4.35, 10.937], [10.33, 0.14, 5.471], [0.661, 0.739, 12.682], [8.212, 4.478, 7.522], [10.088, 10.369, 11.833], [4.796, 1.503, 5.699], [9.214, 3.978, 11.289], [2.027, 4.667, 6.769], [3.155, 6.754, 10.304], [8.553, 0.106, 12.23], [5.139, 2.123, 9.925], [0.05, 9.358, 9.069], [5.35, 3.722, 9.701], [3.068, 3.304, 12.565], [5.825, 0.105, 12.087], [1.95, 7.461, 12.352], [6.69, 4.342, 6.98], [7.545, 0.778, 5.355], [4.416, 7.71, 6.084], [2.776, 3.269, 6.359], [7.221, 0.623, 11.512], [5.593, 3.934, 8.122], [2.401, 5.958, 5.801], [9.656, 5.201, 7.631], [9.346, 6.672, 7.02], [7.273, 2.222, 11.743], [8.824, 0.057, 6.084], [2.68, 3.515, 10.956], [0.589, 7.703, 11.494], [0.849, 8.223, 9.96], [1.202, 10.078, 6.176], [2.55, 5.073, 8.257], [4.798, 6.534, 8.401], [10.245, 6.346, 11.516], [3.976, 4.309, 10.342], [6.364, 1.635, 6.112], [6.648, 4.324, 10.454], [6.475, 1.238, 7.694], [7.884, 3.295, 10.736], [3.366, 1.736, 6.466], [7.773, 1.135, 8.678], [0.888, 9.844, 7.767], [3.428, 7.208, 11.809], [8.456, 7.984, 7.344], [6.737, 3.186, 5.867], [7.907, 4.19, 14.367], [7.35, 0.203, 9.926], [1.851, 8.677, 5.583], [2.747, 0.425, 19.959], [4.721, 2.043, 24.911], [6.639, 4.66, 16.746], [8.197, 3.75, 21.122], [7.726, 6.063, 18.043], [2.97, 0.894, 25.336], [9.849, 7.292, 21.432], [2.429, 5.51, 17.41], [2.968, 9.96, 23.808], [6.474, 9.958, 23.806], [7.626, 1.524, 14.514], [4.721, 3.296, 23.33], [5.68, 9.052, 19.3], [6.473, 8.586, 25.276], [9.971, 8.585, 25.288], [8.232, 8.548, 23.325], [6.854, 7.526, 16.748], [2.969, 6.147, 25.337], [4.114, 4.412, 19.217], [4.721, 0.571, 23.521], [9.968, 4.705, 23.812], [8.22, 5.823, 23.517], [6.472, 0.894, 25.334], [2.822, 9.567, 21.61], [4.905, 5.663, 20.684], [4.72, 7.293, 24.908], [1.015, 8.243, 21.134], [1.213, 8.547, 23.325], [8.223, 3.298, 23.328], [8.273, 7.456, 19.254], [3.681, 7.168, 20.871], [6.285, 7.26, 21.307], [1.22, 0.574, 23.519], [2.967, 4.706, 23.815], [4.719, 5.82, 23.522], [1.286, 3.594, 21.232], [6.464, 4.645, 21.59], [6.472, 3.335, 25.283], [1.209, 3.882, 19.227], [8.223, 0.574, 23.516], [9.475, 2.477, 20.064], [6.642, 9.793, 21.667], [1.22, 3.296, 23.332], [2.966, 8.586, 25.276], [6.471, 6.145, 25.335], [8.223, 2.041, 24.91], [6.471, 4.707, 23.812], [9.841, 3.362, 18.14], [4.722, 8.546, 23.325], [5.735, 6.472, 18.794], [1.436, 7.309, 19.411], [10.06, 0.569, 20.036], [1.097, 7.157, 16.24], [1.065, 9.761, 19.63], [10.018, 4.463, 21.698], [8.222, 7.293, 24.908], [5.287, 3.905, 14.405], [9.966, 3.333, 25.286], [8.134, 8.229, 21.089], [1.884, 8.295, 17.82], [1.217, 7.294, 24.909], [2.95, 4.569, 21.634], [9.968, 6.142, 25.337], [9.971, 9.955, 23.81], [9.97, 0.89, 25.337], [1.218, 5.822, 23.521], [4.802, 8.739, 21.273], [4.679, 0.386, 20.671], [3.863, 7.696, 17.127], [4.166, 1.109, 17.102], [2.97, 3.336, 25.287], [1.22, 2.04, 24.914], [7.023, 2.022, 20.954], [8.241, 4.462, 19.204], [5.584, 9.871, 16.767], [9.629, 5.393, 17.204], [5.816, 1.723, 15.988], [0.411, 9.396, 17.129], [6.472, 0.62, 20.074], [7.125, 3.353, 15.62], [3.048, 1.962, 18.691], [1.316, 1.588, 20.836], [3.208, 9.978, 18.186], [10.263, 1.25, 17.976], [7.036, 0.174, 15.52], [8.13, 10.302, 19.692], [6.767, 9.461, 14.365], [0.95, 3.601, 16.782], [5.865, 1.285, 18.574], [3.748, 3.158, 16.703], [2.656, 4.993, 14.896], [0.344, 0.817, 15.322], [8.485, 2.818, 16.739], [3.278, 0.191, 12.884], [3.818, 4.53, 13.719], [1.677, 9.124, 14.45], [1.806, 0.251, 14.189], [5.477, 8.134, 17.713], [4.147, 5.991, 12.675], [8.591, 10.333, 16.461], [0.681, 5.415, 16.109], [2.842, 3.915, 18.068], [3.006, 0.787, 15.469], [9.935, 9.819, 21.617]]}, "run_times": ["melt and quench of 2 cells with the learned potential PET-MAD, 64 runs (176 atoms): 2,081 to 5,469 s each on 4 vCPUs (AMD EPYC, Intel Xeon).", "r²SCAN relaxation, 127 runs (176 atoms): 154 to 815 s each on 16 vCPUs (AMD EPYC, Intel Xeon).", "HSE06 single point, 4 runs (176 atoms): 682 to 804 s each on 16 vCPUs (AMD EPYC, Intel Xeon)."]}